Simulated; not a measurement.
{"formula": "C8H14N4O", "space_group": "P-1", "property": "band gap", "method": {"name": "HSE06, without phonons or spin–orbit coupling, but for the values that name the coupling", "program": "dft", "known_error": "In our tests on crystals of molecules or rare-gas atoms, HSE06's gap was 2 to 4.6 eV narrower than our G₀W₀'s and 3.8 narrower than one measured band gap, though 0.3 above one edge of absorption."}, "notes": ["HSE06's band edges were sought on its k-mesh, at points where the ground state's bands lie at or near their edges, and where its own levels pointed to a narrower gap. So a place that symmetry doesn't fix is usually taken from those bands, and is only rough.", "Coordinates of k are in the reciprocal axes of the conventional cell."], "structure": {"cell": {"a": 5.675, "b": 8.677, "c": 10.106, "alpha": 66.91, "beta": 79.73, "gamma": 87.89}, "sites": [["C", "2i", 0.0265, 0.2685, 0.2157], ["C", "2i", 0.1766, 0.1375, 0.305], ["C", "2i", 0.2492, 0.1552, 0.4332], ["C", "2i", 0.2648, 0.8535, 0.1353], ["C", "2i", 0.2648, 0.6166, 0.3807], ["C", "2i", 0.3471, 0.2234, 0.7582], ["C", "2i", 0.4099, 0.7192, 0.2293], ["C", "2i", 0.4512, 0.61, 0.1407], ["H", "2i", 0.0102, 0.3758, 0.2465], ["H", "2i", 0.0583, 0.0608, 0.1064], ["H", "2i", 0.0991, 0.3134, 0.0984], ["H", "2i", 0.0967, 0.1885, 0.4984], ["H", "2i", 0.0862, 0.5815, 0.3735], ["H", "2i", 0.155, 0.783, 0.7674], ["H", "2i", 0.248, 0.6887, 0.4491], ["H", "2i", 0.2462, 0.3351, 0.7099], ["H", "2i", 0.2459, 0.1465, 0.8651], ["H", "2i", 0.3196, 0.0388, 0.5025], ["H", "2i", 0.3426, 0.6381, 0.946], ["H", "2i", 0.3585, 0.5021, 0.4308], ["H", "2i", 0.3865, 0.256, 0.3956], ["H", "2i", 0.3702, 0.1513, 0.6901], ["O", "2i", 0.429, 0.5171, 0.8312], ["N", "2i", 0.1788, 0.9858, 0.1654], ["N", "2i", 0.2202, 0.8281, 0.0232], ["N", "2i", 0.2453, 0.0067, 0.2811], ["N", "2i", 0.3342, 0.6794, 0.0287]], "relaxed_in": "r²SCAN+rVV10", "starting_structure": "a measured one from the Crystallography Open Database"}, "values": {"band_gap_eV": 4.11, "gap_type": "indirect", "valence_top_at": "zone-boundary point k = (0.5, 0.5, 0.5)", "conduction_bottom_at": "zone-boundary point k = (0, 0, 0.5)", "least_direct_gap_eV": 4.15, "least_direct_gap_at": "near k = (0.38, 0.38, 0.33)", "band_gap_with_spin_orbit_eV": 4.11}, "ground_state": {"method": "r²SCAN+rVV10", "program": "dft", "energy_above_hull_meV_per_atom": 202, "band_gap_eV": 3.19, "magnetic_order": "none"}, "notes_on_the_results": {"notes": ["Spin–orbit coupling doesn't change the gap in r²SCAN on this structure, and so is taken not to change HSE06's.", "The remaining notes are on the crystal's structure and ground state.", "Its volume ends 10% smaller than in the measured structure from which it began. The calculation leaves out thermal and zero-point expansion."]}, "run_times": {"this_property": ["HSE06 single point with band energies (54 atoms, 18 k-points, bands at 8 k-points): 27 s on 16 vCPUs (AMD EPYC).", "r²SCAN single point, 2 runs (54 atoms): 9 s (24 k-points) and 15 s (96 k-points) on 16 vCPUs.", "r²SCAN single point with band energies, 2 runs (54 atoms, 24 k-points): 8 s (bands at 52 k-points) and 9 s (bands at 68 k-points) on 16 vCPUs (AMD EPYC).", "r²SCAN+SOC single point with band energies (54 atoms, 24 k-points, with a search for the band edges over many further k-points): 21 s on 16 vCPUs (AMD EPYC).", "Together these used 24 vCPU-minutes.", "Of these, the runs added for a study of the band edges with spin–orbit coupling (methods run: r²SCAN, r²SCAN+SOC) used 17 vCPU-minutes.", "A calculation may also rest on runs that weren't added for it."]}}